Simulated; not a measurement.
{"formula": "Ba2CaAl2P4", "space_group": "C2/m", "property": "lattice thermal conductivity", "of": {"temperature_K": 300}, "method": {"name": "the phonons' Boltzmann equation with three-phonon, four-phonon and isotope scattering, and wave-like tunnelling between branches, on forces from r²SCAN+rVV10", "program": "The DFT code, phono3py 4.13 and FourPhonon 1.3, with our own scripts for the force constants", "known_error": "In our test of r²SCAN near 300 K on 44 crystals that are bonded in three dimensions, it lay typically 13% above single crystals' measured values and 50% above polycrystals', and one in ten was off by a factor of 2."}, "notes": ["Ba and Ca are ordered here on sites with like surroundings, over which a real sample may mix them at random. The conductivity is the ordered model's. Scattering by disorder is left out, so the disordered alloy's may be several times lower, above all where it mixes unlike masses.", "The conductivity is a mean over directions, for the perfect lattice as it is at 0 K, whether or not that survives to this temperature.", "The force constants were fitted to the forces in 158 randomly displaced supercells, with Born charges found by perturbation theory with r²SCAN.", "The strongest bonds set the cubic forces' share, which says little of a loosely held atom.", "The carriers' medians are weighted by the heat that each mode carries, and that of the free path needn't be the product of the other two. These medians follow whichever modes still carry the heat, so more scattering can raise them.", "The carriers' speed along a direction is only its part that way, and the figures that name no direction are of the mean.", "Branches are counted from the lowest at each wavevector.", "The phonons' mesh has 1,350 wavevectors, and a listed mode's share of the heat is that of all its equivalent wavevectors together. The modes nearest Γ also stand for the longer waves that the mesh misses, so their shares, and those of the lowest frequencies, depend on the mesh.", "Tunnelling between branches is in the conductivity, and is left out of the shares of the heat and of the medians.", "Wavevectors q are in the reciprocal axes of the conventional cell."], "caution": "The crystal's structure or ground state is in some doubt; see the notes after the results.", "values": {"conductivity_W_per_m_K": 3.8, "conductivity_by_axis_W_per_m_K": {"a": 3.1, "b": 5.6, "c": 2.7}, "principal_conductivities_W_per_m_K": [2.7, 3.3, 5.6], "isotopically_pure_conductivity_W_per_m_K": 3.9, "conductivity_in_100_nm_grains_W_per_m_K": 2.6, "conductivity_by_axis_within_one_100_nm_grain_W_per_m_K": {"a": 2.2, "b": 4.1, "c": 1.5}, "frequency_below_which_heat_is_carried_in_100_nm_grains_cm-1": {"50%": 73, "90%": 220}, "percent_of_heat_by_the_lowest_three_branches_in_100_nm_grains": 47, "lattice_thermal_diffusivity_mm2_per_s": 2.5, "isochoric_heat_capacity_MJ_per_m3_K": 1.51, "heat_carriers": {"median_free_path_nm": 31, "median_speed_km_per_s": 2.5, "median_lifetime_ps": 13, "percent_of_heat_capacity_that_carries_half_the_heat": 1.4}, "heat_carriers_along_the_best_direction": {"median_speed_km_per_s": 1.8, "median_lifetime_ps": 8.1, "percent_of_heat_capacity_that_carries_half_the_heat": 2.4}, "heat_carriers_along_the_worst_direction": {"median_speed_km_per_s": 1.9, "median_lifetime_ps": 22, "percent_of_heat_capacity_that_carries_half_the_heat": 0.29}, "frequency_below_which_heat_is_carried_cm-1": {"50%": 53, "90%": 197}, "percent_of_heat_by_frequency_cm-1": {"0 to 50": 47, "50 to 100": 25, "100 to 150": 10, "150 to 200": 9, "200 to 250": 4, "250 to 300": 2, "over 300": 4}, "percent_of_heat_by_branch": {"1": 15, "2": 24, "3": 22, "4": 5, "5": 3, "6": 2, "7 to 27": 29}, "modes_that_carry_the_most_heat": [{"branch": 3, "at": "q = (0, 1/15, 0)", "equivalent_wavevectors": 2, "frequency_cm-1": 30, "speed_km_per_s": 5.3, "lifetime_ps": 87, "percent_of_heat": 3.8}, {"branch": 3, "at": "q = (0, 0, 1/9)", "equivalent_wavevectors": 2, "frequency_cm-1": 28, "speed_km_per_s": 5.4, "lifetime_ps": 82, "percent_of_heat": 3.1}, {"branch": 2, "at": "q = (1/5, 0, −1/9)", "equivalent_wavevectors": 2, "frequency_cm-1": 17, "speed_km_per_s": 3.1, "lifetime_ps": 120, "percent_of_heat": 1.6}, {"branch": 3, "at": "q = (1/5, 1/15, 0)", "equivalent_wavevectors": 4, "frequency_cm-1": 37, "speed_km_per_s": 4.8, "lifetime_ps": 27, "percent_of_heat": 1.5}, {"branch": 3, "at": "q = (1/5, 1/15, −1/9)", "equivalent_wavevectors": 4, "frequency_cm-1": 38, "speed_km_per_s": 4.5, "lifetime_ps": 29, "percent_of_heat": 1.4}, {"branch": 2, "at": "q = (0, 1/15, 1/9)", "equivalent_wavevectors": 4, "frequency_cm-1": 25, "speed_km_per_s": 3.1, "lifetime_ps": 60, "percent_of_heat": 1.4}, {"branch": 3, "at": "q = (0, 1/15, 1/9)", "equivalent_wavevectors": 4, "frequency_cm-1": 38, "speed_km_per_s": 4.6, "lifetime_ps": 25, "percent_of_heat": 1.2}, {"branch": 3, "at": "q = (1/5, 0, 0)", "equivalent_wavevectors": 2, "frequency_cm-1": 23, "speed_km_per_s": 4.9, "lifetime_ps": 39, "percent_of_heat": 1.1}], "heat_capacity_weighted_anharmonic_linewidth_percent_of_frequency": 1.3, "cubic_forces_at_classical_thermal_displacements_percent_of_harmonic": 18, "four_phonon_percent_of_heat_carrying_phonons_scattering": 6, "tunnelling_percent_of_conductivity": 3}, "structure": {"cell": {"a": 15.568, "b": 4.015, "c": 7.581, "beta": 109.69}, "sites": [["Ba", "4i", 0.1233, 0, 0.5421], ["Ca", "2a", 0, 0, 0], ["Al", "4i", 0.329, 0, 0.0229], ["P", "4i", 0.2109, 0, 0.1747], ["P", "4i", 0.4723, 0, 0.2469]], "relaxed_in": "r²SCAN+rVV10", "starting_structure": "a calculated one from the Alexandria database"}, "ground_state": {"method": "r²SCAN+rVV10", "program": "dft", "energy_above_hull_meV_per_atom": 6, "magnetic_order": "none"}, "notes_on_the_results": {"notes": ["The direction of the lowest principal value lies 10° from c.", "The conductivity would be 7% higher without four-phonon scattering, and 2% lower in the relaxation-time approximation.", "Our own correction for the longest sound waves, which phono3py's mesh samples poorly, gives 10% of the conductivity.", "The grains' walls are taken to scatter every phonon. The conductivity in grains includes 0.11 W/(m K) of tunnelling, which was calculated again with the walls' scattering added to the modes' widths. The values by axis within one grain include tunnelling.", "By the fitted force constants, the lowest optical mode at Γ is 57 cm⁻¹, moving the atoms mostly along b, with 100% of its kinetic energy on Ba; and the lowest mode of the waves that double the cell, at q = (0, 0, 1/2), is 40 cm⁻¹, moving the atoms mostly along b, with 69% of its kinetic energy on Ba and 16% on P. A mode can be low because its atoms are heavy, so these shares needn't show which atom is held most loosely.", "A separate calculation of its harmonic spectrum, by frozen waves, found no imaginary mode at its own wavevectors.", "The remaining notes are on the crystal's structure and ground state.", "At its size, the gap in r²SCAN+rVV10 is typically 20 to 40% too narrow, by our tests, and can be under half the real one."]}, "run_times": {"this_property": ["Drawing of randomly displaced supercells: 2 s on 4 vCPUs (AMD EPYC).", "r²SCAN+rVV10 single point, 126 runs: from 5 s (45 atoms, 4 k-points) to 15 s (45 atoms, 2×2×2 k-mesh) on 16 vCPUs, summing to 19 min.", "r²SCAN+rVV10 single point, 36 runs (27 atoms): from 9 s to 17 s (both of those: 2×2×2 k-mesh) on 4 vCPUs (AMD EPYC), summing to 7.6 min.", "r²SCAN DFPT permittivity and Born charges with their ground state (9 atoms, 200 k-points, 945-point k-mesh for the density and further k-points of its own for the field's response): 68 s on 16 vCPUs (AMD EPYC).", "phono3py and FourPhonon, phonon Boltzmann transport with three-phonon scattering and randomly sampled four-phonon processes, after a fit of force constants to given forces (9 atoms, 1,350 three-phonon q-points): 7.8 min on 16 vCPUs (AMD EPYC).", "Together these used 7.9 vCPU-hours."]}}